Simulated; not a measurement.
{"formula": "Rb2USb2Se6", "space_group": "C2/m", "property": "relaxed structure and formation energy", "method": {"name": "r²SCAN+rVV10", "program": "dft", "known_error": "On compounds of Pa to Cm in our tests, with or without rVV10, it missed over 50 measured formation enthalpies by 0.07 to 0.08 eV per atom and 147 volumes by 2.2% on average. Its competing phases and elements may have used any of our builds. Put on one zero, their energies agreed within 0.13 meV per atom in nine of ten, but about one magnetic run in fifty ended in another state."}, "notes": ["A learned potential took the relaxation's first steps, and DFT finished it. No distortion of lower symmetry was looked for, except any that an order of spins or orbitals brings, so the crystal may be unstable against one.", "The values with spin–orbit coupling rest on a further run, with no atom moved and the spins started along c. All the others leave it out. With Pa to Cm we haven't tested the coupling's effect on the formation energy against measurement, and it can differ much between functionals and between programs.", "The hull is built from a list of measured and predicted phases of these elements, in the same method. Most of those were relaxed by a learned potential and then loosely by DFT, which in a few left the potential's cell as it was.", "In our tests the cohesive energies of Th to Cm missed by up to 1 eV per atom.", "A label such as Se1 counts that element's sites, in the structure's order.", "The formation energy is relative to bcc Rb, α-U, rhombohedral Sb and trigonal Se.", "Our list of phases has no other structure of this formula, so none was compared.", "A partly filled 5f shell has several states in r²SCAN, and a calculation can end in one that is up to 0.1 eV per atom above the lowest, with another gap and another ranking of the magnetic orders.", "The moments on uranium are the spins alone, without the orbital moment, which opposes the spin and is usually as large or larger. The real moments on uranium, and their order, may be quite different, or they may vanish.", "Uranium has no stable isotope, so this crystal is radioactive.", "Its gap is called direct or indirect in the zone of the magnetic cell, which is twice as large as the crystal's primitive cell and folds its bands. r²SCAN puts the filled 5f levels of uranium too high and the empty ones too low, so the real gap may be much wider than r²SCAN's.", "With spin–orbit coupling a gap in r²SCAN+rVV10 is usually too narrow, so it needn't be nearer the real one than the gap without.", "r²SCAN+rVV10 can choose the wrong magnetic order, or give one to a crystal that really has none."], "caution": "Some of these results are doubtful; see the notes after them.", "structure": {"cell": {"a": 7.233, "b": 12.492, "c": 8.4, "beta": 107.04}, "sites": [["Rb", "4g", 0, 0.1681, 0], ["U", "2c", 0, 0, 0.5], ["Sb", "4h", 0, 0.3302, 0.5], ["Se", "4i", 0.2626, 0, 0.3073], ["Se", "8j", 0.2338, 0.1648, 0.6958]], "relaxed_in": "r²SCAN+rVV10", "before_relaxation": {"source": "a calculated one from the Alexandria database", "space_group": "C2/m", "cell": {"a": 7.317, "b": 12.663, "c": 8.556, "beta": 107.24}, "sites": [["Rb", "4g", 0, 0.1691, 0], ["U", "2c", 0, 0, 0.5], ["Sb", "4h", 0, 0.3311, 0.5], ["Se", "4i", 0.2589, 0, 0.31], ["Se", "8j", 0.2295, 0.1645, 0.6907]]}}, "values": {"formation_energy_eV_per_atom": -0.996, "energy_above_hull_meV_per_atom": 14, "cohesive_energy_eV_per_atom": 3.68, "band_gap_eV": 0.97, "gap_is_direct": true, "least_direct_gap_eV": 0.97, "density_g_per_cm3": 5.15, "volume_Å3_per_atom": 32.99, "magnetic_order": "antiferromagnetic", "kind_of_order_is_decided_in_this_method": true, "net_moment_μB_per_formula_unit": 0.0, "formation_energy_with_spin_orbit_eV_per_atom": -0.992, "band_gap_with_spin_orbit_eV": 0.63, "dimensions_of_bonding": 3, "is_polar": false, "nearest_neighbours_Å": {"U–Se": 2.83, "Sb–Se": 2.86, "Rb–Se": 3.42}, "neighbours": {"Rb": "6 Se (2 at 3.42, 2 at 3.44 and 2 at 3.45 Å)", "U": "6 Se (2 at 2.83 and 4 at 2.86 Å) [USe₆ octahedron, angles 87 to 93°]", "Sb": "6 Se (2 at 2.86, 2 at 2.88 and 2 at 2.90 Å) [SbSe₆ octahedron, angles 85 to 94°]", "Se1": "1 U at 2.83 Å, 2 Sb at 2.90 Å and 2 Rb at 3.44 Å", "Se2": "1 U at 2.86 Å, 2 Sb at 2.86 and 2.88 Å and 2 Rb at 3.42 and 3.45 Å"}, "lowest_mixture_of_other_formulas": [{"formula": "RbSb3Se5", "space_group": "P2_1/c", "share_of_atoms": 0.409, "formation_energy_eV_per_atom": -0.531, "structure_is_from": "the Materials Project"}, {"formula": "Rb2U2Se5", "space_group": "Cmce", "share_of_atoms": 0.409, "formation_energy_eV_per_atom": -1.573, "structure_is_from": "Alexandria"}, {"formula": "RbSbSe2", "space_group": "P-1", "share_of_atoms": 0.182, "formation_energy_eV_per_atom": -0.819, "structure_is_from": "the Materials Project"}], "energy_above_that_mixture_meV_per_atom": 14}, "notes_on_the_results": {"notes": ["Through its 6 Se, U shares edges with 6 Sb. Through its 6 Se, Sb shares edges with 3 U and 3 Sb. That count leaves out Rb.", "The spins lie 7.2 Å or more apart and hardly couple, so they would be paramagnetic at all but the lowest temperatures.", "Its band edges weren't searched for again with spin–orbit coupling, so its gap with that may be too wide."]}, "run_times": {"relaxation_and_ground_state": ["The learned potential PET-OMat, first guess at the structure, which DFT may not use (11 atoms): 6 s on 4 vCPUs (Intel Xeon).", "r²SCAN+rVV10 single point, 7 runs (11 atoms): from 17 s (32 k-points, light settings) to 46 s (42 k-points, spin-polarised, light settings) on 4 vCPUs, summing to 3.5 min.", "r²SCAN+rVV10 single point, 8 runs (spin-polarised): from 14 s (22 atoms, 21 k-points, light settings) to 60 s (22 atoms, 64 k-points) on 16 vCPUs, summing to 3.5 min.", "r²SCAN+rVV10 relaxation, with its SCF unconverged (11 atoms, 48 k-points, spin-polarised): 4.9 min on 16 vCPUs (Intel Xeon).", "r²SCAN+rVV10 relaxation (11 atoms, 48 k-points, spin-polarised, 6 steps): 4.7 min on 16 vCPUs (AMD EPYC).", "r²SCAN+rVV10 single point with band energies, 3 runs (22 atoms, spin-polarised): from 28 s (18 k-points, bands at 12 k-points) to 2.7 min (64 k-points, bands at 126 k-points) on 16 vCPUs, summing to 5.7 min.", "r²SCAN+rVV10+SOC single point with band energies (22 atoms, 18 k-points, bands at 12 k-points): 2.3 min on 16 vCPUs (AMD EPYC).", "Together these used 5.8 vCPU-hours."]}}